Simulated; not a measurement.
{"formula": "CdTe0.886S0.114", "space_group": "F-43m", "property": "random alloy", "of": {"alloy": "CdTe1-xSx", "x": 0.114}, "method": {"name": "r²SCAN+rVV10 on a special quasirandom cell of 70 atoms, at 0 K and without the entropy of mixing; the gap is HSE06's without spin–orbit coupling, self-consistent on one k-point, plus what a dense mesh adds in the end members, and with degenerate band edges averaged", "program": "The DFT code, and icet 4.0 for the arrangement", "known_error": "In our tests on 14 alloys of tetrahedral semiconductors, the gap (with spin–orbit coupling, where that was calculated) was on average 0.2 eV narrower than the measured one (mostly at low temperature); and six alloys' interaction parameters lay on average 0.03 eV from those fitted to phase diagrams, usually above."}, "notes": ["The cell holds only 4 S atoms, so it is a rough stand-in for a random alloy, above all for the bowing.", "The distances are means over each shared site's 4 nearest atoms.", "The formation energy is relative to hcp Cd, orthorhombic S₈ and trigonal Te.", "Our list of phases has no other structure of this formula, so none was compared."], "values": {"band_gap_eV": 1.52, "band_gap_with_spin_orbit_eV": 1.28, "gap_type": "direct", "valence_top_at": "Γ", "conduction_bottom_at": "Γ", "bowing_at_this_x_eV": 1.14, "bowing_with_spin_orbit_eV": 1.2, "end_members_gaps_in_this_structure_eV": {"CdTe": 1.57, "CdS": 2.14}, "mixing_energy_meV_per_atom": 10.1, "interaction_parameter_eV_per_shared_site": 0.2, "formation_energy_eV_per_atom": -0.537, "density_g_per_cm3": 5.71, "volume_Å3_per_atom": 33.34, "volume_above_vegards_law_percent": -0.3, "mean_nearest_neighbour_distances_Å": {"Cd–Te": 2.82, "Cd–S": 2.58}}, "structure": {"cell": {"a": 6.437}, "sites": [["Cd", "4a", 0, 0, 0], [{"Te": 0.886, "S": 0.114}, "4c", 0.25, 0.25, 0.25]], "relaxed_in": "r²SCAN+rVV10", "starting_structure": "one between the relaxed CdTe and CdS, both begun in the structure of CdTe, which is a measured one from the Crystallography Open Database"}, "ground_state": {"method": "r²SCAN+rVV10", "program": "dft", "energy_above_hull_meV_per_atom": 10}, "notes_on_the_results": {"notes": ["The gap with spin–orbit coupling is HSE06's, less the 0.24 eV that the coupling takes from r²SCAN+rVV10's gap in this cell.", "The structure is the supercell's average, in CdTe's symmetry, and the atoms lie up to 0.32 Å from its sites. A learned potential took the relaxation's first steps, and DFT finished it."]}, "run_times": {"this_property": ["r²SCAN+rVV10 single point, 7 runs (2 atoms): from 2 s (9×9×9 k-mesh) to 13 s (5×5×5 k-mesh) on 4 vCPUs, summing to 44 s.", "r²SCAN+rVV10 relaxation, 2 runs (2 atoms): 12 s (5×5×5 k-mesh, 5 steps) and 13 s (6×6×6 k-mesh, 4 steps) on 4 vCPUs (Intel Xeon).", "r²SCAN+rVV10 relaxation (70 atoms, 2×2×2 k-mesh, 4 steps): 24 min on 16 vCPUs (AMD EPYC).", "r²SCAN+rVV10 single point with band energies, 6 runs (2 atoms): from 1 s (6×6×6 k-mesh, bands at 2 k-points) to 5 s (6×6×6 k-mesh, bands at 45 k-points) on 4 vCPUs, summing to 19 s.", "r²SCAN+rVV10 single point with band energies (70 atoms, 1 k-point, bands at 1 k-point): 96 s on 16 vCPUs (AMD EPYC).", "r²SCAN+rVV10+SOC single point with band energies, 4 runs (2 atoms): from 5 s (35 k-points, bands at 2 k-points) to 15 s (5×5×5 k-mesh, bands at 6 k-points) on 4 vCPUs, summing to 42 s.", "r²SCAN+rVV10+SOC single point with band energies (70 atoms, 1 k-point, bands at 1 k-point): 54 min on 16 vCPUs (AMD EPYC).", "The learned potential PET-MAD, first guess at the structure, which DFT may not use (2 atoms): 9 s on 4 vCPUs (Intel Xeon).", "The learned potential PET-MAD, relaxations of the shaken end members, with the choice of their supercell (70 atoms): 24 s on 4 vCPUs (Intel Xeon).", "HSE06 single point with band energies, 4 runs (2 atoms, bands at 2 k-points): from 6 s to 18 s (both of those: 35 k-points) on 16 vCPUs (AMD EPYC), summing to 44 s.", "icet and the learned potential PET-MAD, search for a special quasirandom structure, and its relaxation to start DFT from (70 atoms): 25 s on 4 vCPUs (Intel Xeon).", "HSE06 single point with unfolded bands (70 atoms, 1 k-point, bands at 1 k-point): 7.3 min on 32 vCPUs (AMD EPYC).", "Together these used 25 vCPU-hours.", "Of these, the runs added for a random alloy's supercell used 25 vCPU-hours.", "Its runs, timed or not, include those on its pure end members."]}}